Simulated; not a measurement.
{"material": "A monolayer of GeS, of SnS's type, at −1% biaxial strain", "series": ["A monolayer of GeS: the biaxial strain changes"], "method": "Plane-wave PAW DFT in VASP, with static nuclei and a dipole correction, for a free-standing layer. It's relaxed in r²SCAN+rVV10 at 600 eV and 10×10 k-points, and everything is relaxed again in each of r²SCAN, PBEsol and LDA. The strain is from each method's own relaxed lattice (positive is tensile), and is held. No larger cell was tried, so an antipolar or other form could lie lower. HSE06 gives single points on the r²SCAN+rVV10 structures, at 350 eV and 8×8 k-points. Levels are generalised Kohn–Sham ones, on the mesh and the lines of symmetry, or for HSE06 on its mesh and at the main method's edges and valleys. Spin–orbit coupling is left out unless it's named, and starts with spin were tried in r²SCAN+rVV10. The layer's type of structure is assumed, and it may never have been made in that form. The polar form is tested by shaking it and relaxing it again without symmetry, in one cell. A reversal is the same in every cell, on the polar form's lattice. Its path is a climbing-image elastic band without symmetry, by way of the lowest of several forms that lie midway between the polarities. Any other of those that lies under that band's top gets a band too, and the lowest top, to within 1%, is the barrier. It's tested for a lower way beside it, by its curvatures or, if it's a midway form, by a shake. HSE06's barrier is only the highest of its energies at the summits and wells of r²SCAN+rVV10's path, and not its own saddle's. Real layers switch by nuclei and moving walls, so the barrier gives no coercive field or Curie temperature. The FFT grids are set by hand, so that compared runs share them, and VASP warns wherever one is under its accurate size.", "definitions": "The layer has two puckered planes, in a rectangular cell of 4 atoms. Its polar shift is the metals' along x (armchair), against the chalcogens that they face across the layer. The polarisation is the dipole per area, from Berry phases on the straight way from no shift, and the effective charge is a metal's share of that dipole over the shift. The barrier is the top of the path over the polar form, with that form's lattice held.", "known_errors": ["Against measurements, r²SCAN+rVV10's mean absolute error, as a share of their mean, is 0.4% for lattice constants (16 values; 8% in changes between like cases, with 15 of 16 the right way; mark met); 21% for polar displacements in the types of NbOI₂ and CuInP₂S₆ (8 values, mostly too low; 33% in changes between like cases, with 5 of 5 the right way; mark missed); 5% for the metals' pairing in NbOI₂'s type (3 values, mostly too high; 16% in changes between like cases, with 3 of 3 the right way; mark met); and it's right on whether one cell is polar, antipolar or centred for 17 of 17 compounds (mark met). The marks are our own, and were set beforehand. Nearly all those measurements are of bulk crystals, and some at room temperature. They don't include the lattices of SnS, SnSe, GeS or GeSe, on which the methods differ far more.", "Polarisations and barriers weren't checked against measurements. In an early sample of these monolayers, r²SCAN+rVV10's barriers differ from the RPA's by 4.6% (4 cases, mostly above, and 8% at worst). A barrier depends steeply on the lattice. Repeats with other shakes and four times the search found no lower form, and moved the relaxed barriers by up to 0.2 meV a cell in SnS, GeSe and In₂Se₃, and 2.5 meV (0.9%) in CuInP₂S₆.", "In an early sample, Quantum ESPRESSO differs from VASP by 0.1% (2 cases, mostly below, and 0.8% at worst) in the polarisation, and 3.0% (2 cases, and 47% at worst) in the barrier. Each such percentage is the sum of the differences' sizes over the sum of the values'. A later case can differ by more than the sample's worst.", "Band edges and gaps weren't checked against measurements. These methods' gaps, HSE06's included, are usually under a free layer's quasiparticle gap."], "doubts": ["Some of these results are doubtful; see the notes after them."], "verdict": {"r²SCAN+rVV10": "The polar form is a local minimum.", "r²SCAN": "The polar form is a local minimum.", "PBEsol": "The polar form is a local minimum.", "LDA": "The polar form is a local minimum.", "methods_agree_on_whether_it_has_a_stable_polar_form": "yes"}, "form_relaxed_from_a_polar_start": {"r²SCAN+rVV10": {"lattice_A": [4.55, 3.5], "thickness_A": 2.61, "polar_shift_A": 0.66}, "r²SCAN": {"lattice_A": [4.643, 3.5], "thickness_A": 2.61, "polar_shift_A": 0.71}, "PBEsol": {"lattice_A": [3.991, 3.699], "thickness_A": 2.42, "polar_shift_A": 0.318}, "LDA": {"lattice_A": [3.925, 3.678], "thickness_A": 2.41, "polar_shift_A": 0.291}, "r²SCAN+rVV10_bonds_A": ["Ge: 2 S at 2.40, 1 S at 2.41, 2 S at 3.43"], "tension_along_x_and_y_N_per_m": {"r²SCAN+rVV10": [-0.41, -0.77], "r²SCAN": [-0.37, -0.72], "PBEsol": [-0.58, -0.89], "LDA": [-0.67, -0.97]}, "polarisation_pC_per_m": {"r²SCAN+rVV10": 554.0, "r²SCAN": 564.0, "PBEsol": 359.0, "LDA": 349.0, "HSE06": 551.0}, "effective_charge_e": {"r²SCAN+rVV10": 4.2, "r²SCAN": 4.0, "PBEsol": 5.2, "LDA": 5.4, "HSE06": 4.1}, "gap_eV": {"r²SCAN+rVV10": 1.871, "r²SCAN": 1.964, "PBEsol": 1.079, "PBEsol with spin–orbit coupling": 1.045, "LDA": 0.998, "HSE06": 2.334}, "valence_and_conduction_edges_against_the_vacuum_above_eV": {"r²SCAN+rVV10": [-5.297, -3.426], "r²SCAN": [-5.332, -3.368], "PBEsol": [-4.441, -3.363], "PBEsol with spin–orbit coupling": [-4.441, -3.397], "LDA": [-4.506, -3.509], "HSE06": [-5.517, -3.182]}, "their_places": {"r²SCAN+rVV10": ["Γ", "Γ"], "PBEsol with spin–orbit coupling": ["0.80 of the way from Γ to X", "0.80 of the way from Γ to Y"], "HSE06": ["Γ", "0.78 of the way from Γ to Y"]}}, "other_forms'_energies_on_that_lattice_meV_per_cell": {"with no polar shift": {"r²SCAN+rVV10": 826.55, "r²SCAN": 961.59, "PBEsol": 79.07, "LDA": 62.98, "HSE06": 779.78}, "with the shift turned along y": {"r²SCAN+rVV10": 812.5, "r²SCAN": 938.36, "PBEsol": 76.4, "LDA": 59.87}, "with the cell's two metals shifted opposite ways": {"r²SCAN+rVV10": 253.24, "r²SCAN": 256.09, "PBEsol": 78.23, "LDA": "relaxes to no shift"}, "relaxed from a start with the two planes slid opposite ways, and the metals close together between the chalcogens": {"r²SCAN+rVV10": 63.32, "r²SCAN": 84.97, "PBEsol": 85.65, "LDA": 133.43}}, "reversal_with_the_lattice_held": {"barrier_meV_per_cell": {"r²SCAN+rVV10": 573.61, "r²SCAN": 655.05, "PBEsol": 76.4, "LDA": 59.87, "HSE06": 545.7}, "methods_agree_that_the_top_is_above_the_polar_form": "yes", "route": {"r²SCAN+rVV10": "By the form with the cell's two metals shifted opposite ways, with a top on each side of that.", "r²SCAN": "By the form with the cell's two metals shifted opposite ways, with a top on each side of that.", "PBEsol": "By the form with the shift turned along y, which is its top to within 0.5 meV.", "LDA": "By the form with the shift turned along y, which is its top to within 0.5 meV."}, "r²SCAN+rVV10_path": {"note": "The second half is the first one's image.", "distance_over_all_atoms_A": [0.0, 0.17, 0.4, 0.68, 1.08, 1.43], "energy_meV_per_cell": [0.0, 50.3, 326.8, 573.6, 297.0, 253.2], "polar_shift_A": [0.66, 0.59, 0.44, 0.24, 0.02, 0.0], "bonds_at_the_top_A": ["Ge: 1 S at 2.33, 1 S at 2.64, 1 S at 2.75, 1 S at 3.02, 1 S at 3.12", "Ge: 1 S at 2.36, 1 S at 2.45, 1 S at 2.46, 1 S at 3.33, 1 S at 3.34"], "largest_force_left_at_the_top_eV_per_A": 0.015}}, "r²SCAN+rVV10_structure_relaxed_from_a_polar_start": {"cell_A": [[4.55, 0.0, 0.0], [0.0, 3.4995, 0.0], [0.0, 0.0, 17.0]], "fractional_positions": {"Ge": "0.1180 0.0000 0.5769; 0.6180 0.5000 0.4231", "S": "0.4729 0.5000 0.5593; 0.9729 0.0000 0.4407"}}, "notes_on_the_results": {"doubts": ["In r²SCAN+rVV10 the gap closes with no polar shift or at the top, so those energies depend more on the k-mesh.", "In LDA the form with slid planes has little or no gap, so its energy depends more on the k-mesh."]}, "run_times": ["r²SCAN+rVV10 relaxation in VASP (4 atoms): 582 s on 32 vCPUs (AMD EPYC).", "r²SCAN+rVV10 relaxation in VASP, 8 runs (4 atoms): 236 to 671 s each on 16 vCPUs (AMD EPYC, Intel Xeon).", "r²SCAN+rVV10 single point and bands in VASP (4 atoms): 183 s on 32 vCPUs (AMD EPYC).", "r²SCAN+rVV10 elastic band in VASP, 2 runs (4 atoms): 700 to 2,479 s each on 32 vCPUs (AMD EPYC, Intel Xeon).", "r²SCAN+rVV10 Berry phases in VASP (4 atoms): 585 s on 32 vCPUs (AMD EPYC).", "r²SCAN relaxation in VASP, 8 runs (4 atoms): 329 to 818 s each on 16 vCPUs (AMD EPYC, Intel Xeon).", "r²SCAN single point and bands in VASP (4 atoms): 142 s on 32 vCPUs (AMD EPYC).", "r²SCAN elastic band in VASP (4 atoms): 1,787 s on 32 vCPUs (AMD EPYC).", "r²SCAN Berry phases in VASP (4 atoms): 433 s on 32 vCPUs (AMD EPYC).", "PBEsol relaxation in VASP, 6 runs (4 atoms): 103 to 556 s each on 8 vCPUs (AMD EPYC, Intel Xeon).", "PBEsol single point and bands in VASP (4 atoms): 144 s on 16 vCPUs (AMD EPYC).", "PBEsol single point and bands with spin–orbit coupling in VASP (4 atoms): 324 s on 32 vCPUs (AMD EPYC).", "PBEsol relaxation in VASP, 2 runs (4 atoms): 269 to 356 s each on 16 vCPUs (AMD EPYC, Intel Xeon).", "PBEsol elastic band in VASP (4 atoms): 318 s on 32 vCPUs (Intel Xeon).", "PBEsol Berry phases in VASP (4 atoms): 223 s on 16 vCPUs (Intel Xeon).", "LDA relaxation in VASP, 6 runs (4 atoms): 133 to 351 s each on 8 vCPUs (AMD EPYC, Intel Xeon).", "LDA single point and bands in VASP (4 atoms): 105 s on 16 vCPUs (AMD EPYC).", "LDA relaxation in VASP, 2 runs (4 atoms): 278 to 461 s each on 16 vCPUs (AMD EPYC).", "LDA elastic band in VASP (4 atoms): 388 s on 32 vCPUs (Intel Xeon).", "LDA Berry phases in VASP (4 atoms): 248 s on 16 vCPUs (Intel Xeon).", "HSE06 single point in VASP, 4 runs (4 atoms): 673 to 1,090 s each on 32 vCPUs (AMD EPYC, Intel Xeon).", "r²SCAN+rVV10 single points with spin in VASP, 2 runs (4 atoms): 662 to 1,131 s each on 16 vCPUs (AMD EPYC, Intel Xeon).", "HSE06 Berry phases in VASP (4 atoms): 1,197 s on 16 vCPUs (AMD EPYC)."]}